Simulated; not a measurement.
{"formula": "Ba5V5O14", "space_group": "C2/m", "property": "a calculation that gave no result", "of": {"calculation": "a random alloy's supercell", "settings": {"element": "V", "by": "Cr", "share": 0.25}}, "method": {"name": "a random alloy's supercell, for the crystal as relaxed in r²SCAN+U (U = 1 eV on V)", "program": "dft"}, "notes": ["The remaining notes are on the crystal's structure and ground state.", "In our tests on oxides, the gap in r²SCAN with a U missed measured ones by 0.5 eV on average, and was about as often too wide as too narrow.", "r²SCAN+U can choose the wrong magnetic order, or give one to a crystal that really has none.", "With a U, an order of the d orbitals can distort a crystal far more than it really does."], "caution": "The crystal's structure or ground state is in some doubt; see the notes after the results.", "structure": {"cell": {"a": 10.06, "b": 5.773, "c": 12.056, "beta": 90.17}, "sites": [["Ba", "2a", 0, 0, 0], ["Ba", "4i", 0.3331, 0, 0.5701], ["Ba", "4i", 0.3337, 0, 0.2395], ["V", "2c", 0, 0, 0.5], ["V", "4i", 0.0019, 0, 0.2873], ["V", "4i", 0.3324, 0, 0.8689], ["O", "4i", 0.1545, 0, 0.3963], ["O", "4i", 0.1696, 0, 0.816], ["O", "4i", 0.3332, 0, 0.0091], ["O", "8j", 0.0761, 0.2268, 0.6016], ["O", "8j", 0.0861, 0.2554, 0.1839]], "relaxed_in": "r²SCAN+U (U = 1 eV on V)", "starting_structure": "a calculated one from the Materials Project"}, "ground_state": {"method": "r²SCAN+U", "program": "dft", "energy_above_hull_meV_per_atom": 3, "magnetic_order": "ferromagnetic", "kind_of_order_is_decided_in_this_method": false}, "notes_on_the_results": {"notes": ["The alloy's cell did not settle into a minimum.", "The remaining notes are on the crystal's structure and ground state.", "The crystal's structure is within 0.1 Å of space group P-3m1.", "The crystal's relaxation began in space group P-3m1 with 24 atoms in the primitive cell, and didn't keep that symmetry.", "The lowest calculated mixture of competing phases rests on the fitted energy of V, with which that metal's compounds are usually off by 0.1 eV for each of its atoms, and seldom by over 0.3. Alloys and other metal-rich compounds of V are left out in r²SCAN+U, and one of them might lower the mixture.", "The magnetic order is undecided, since the lowest states are too close to rank with confidence."]}, "run_times": {"this_calculation": ["The learned potential PET-OMat, first guess at the structure, which DFT may not use (24 atoms): 10 s on 4 vCPUs (AMD EPYC).", "r²SCAN+U single point, 19 runs (24 atoms, spin-polarised): from 16 s (16 k-points, light settings) to 5.8 min (30 k-points) on 4 vCPUs (Intel Xeon), summing to 28 min.", "r²SCAN+U single point, 39 runs: from 11 s (24 atoms, 96 k-points, spin-polarised, light settings) to 3.8 min (48 atoms, 54 k-points, spin-polarised, light settings) on 16 vCPUs, summing to 32 min.", "r²SCAN+U search for the lowest filling of the orbitals, 3 runs (24 atoms, 9 k-points, spin-polarised, light settings): 39 s to 6.7 min each on 4 vCPUs (Intel Xeon), summing to 12 min.", "r²SCAN+U relaxation, 9 runs (spin-polarised): from 48 s (24 atoms, 50 k-points, 7 steps) to 3.9 min (24 atoms, 120 k-points, 11 steps) on 16 vCPUs, summing to 20 min.", "r²SCAN+U single point with band energies, 2 runs (24 atoms, 120 k-points, spin-polarised): 36 s (bands at 13 k-points) and 95 s (bands at 125 k-points) on 16 vCPUs (Intel Xeon).", "The learned potential PET-OMat, relaxations of the shaken end members, with the choice of their supercell (96 atoms): 87 s on 4 vCPUs (AMD EPYC).", "icet and the learned potential PET-OMat, search for a special quasirandom structure, and its relaxation to start DFT from (96 atoms): 90 s on 4 vCPUs (AMD EPYC).", "r²SCAN+U relaxation, unconverged, 5 runs (96 atoms, 3×3×3 k-mesh, spin-polarised): from 22 min (6 steps) to 40 min (7 steps) on 16 vCPUs, summing to 2.7 h.", "Together these used 60 vCPU-hours."]}}